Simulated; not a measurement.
{"formula": "BaMgGa2Si", "space_group": "Imm2", "property": "Bader charges", "method": {"name": "r²SCAN, with Bader's analysis of the density", "program": "our DFT code", "known_error": "In our tests on over 100 crystals, our DFT code's and VASP's mean charges of an element differed by 0.01 e in the median, and by about 0.3 e at most, in perchlorates, where our DFT code's match a calculation with all the electrons."}, "notes": ["Sites are numbered by element in the order of the structure's list, and are given only where an element's atoms differ by 0.05 e or more.", "A Bader charge is not an oxidation state: in a salt it's usually smaller, and in an alloy it also counts how the atoms share the space.", "Our own script averages the atoms' charges, and gives any maximum of the density on a bond between two like atoms of a non-metal or metalloid to those atoms.", "Electrons between the atoms, as in an electride, count as an atom's unless the density has a maximum there."], "structure": {"cell": {"a": 4.589, "b": 4.603, "c": 10.892}, "sites": [["Ba", "2a", 0, 0, 0], ["Mg", "2b", 0, 0.5, 0.2458], ["Ga", "2a", 0, 0, 0.381], ["Ga", "2b", 0, 0.5, 0.7494], ["Si", "2a", 0, 0, 0.6112]], "relaxed_in": "r²SCAN", "starting_structure": "a calculated one from the Alexandria database"}, "values": {"mean_charges_e": {"Ba": 1.19, "Mg": 1.47, "Ga": -0.65, "Si": -1.35}, "charges_of_unlike_sites_e": {"Ga1": -1.06, "Ga2": -0.25}, "mean_basin_volumes_Å3": {"Ba": 26.6, "Mg": 7.5, "Ga": 25.3, "Si": 30.3}}, "ground_state": {"method": "r²SCAN", "program": "our DFT code", "energy_above_hull_meV_per_atom": 56, "magnetic_order": "none"}, "run_times": {"this_property": ["Our DFT code, r²SCAN single point with Bader charges (5 atoms, 864 k-points): 23 s on 4 vCPUs (AMD EPYC)."]}}